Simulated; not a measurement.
{"material": "amorphous As₂₇Ge₅Se₆₈", "nominal_atomic_percent": {"As": 27.0, "Ge": 5.0, "Se": 68.0}, "how_its_cells_were_made": "A learned potential (a NEP) cooled 6 melts of about 100 atoms (starting temperature 1200 K) at 0.7 K/ps, under 0.3 GPa, and another, PET-MAD, annealed them. VASP, in r²SCAN+rVV10 without spin, then relaxed each glass's atoms and volume at 0 K. The melts were cooled under a load, which was chosen to bring six trial glasses near their measured densities. So fast a quench leaves more disorder than a real glass has, and the composition may really crystallise or unmix.", "cell": "Number 3 of 6. One cell's values scatter about the glass's.", "atoms_in_the_cell": {"As": 26, "Ge": 5, "Se": 66}, "structure": {"method": "A learned potential's quench, last relaxed in r²SCAN+rVV10 by our DFT code.", "cubic_cell_side_angstrom": 14.258, "positions_angstrom": {"As": [[6.94, 3.55, 10.26], [9.53, 12.61, 6.21], [0.97, 3.51, 3.19], [10.7, 2.79, 8.27], [5.08, 13.07, 12.13], [3.77, 4.4, 12.1], [12.32, 11.78, 8.89], [10.96, 0.2, 12.39], [12.14, 9.04, 2.91], [1.42, 4.39, 9.35], [2.46, 0.25, 4.01], [6.29, 3.65, 3.19], [8.11, 10.31, 13.11], [0.13, 9.13, 1.8], [7.26, 7.85, 6.3], [14.04, 1.83, 10.24], [11.26, 8.06, 12.18], [4.41, 6.6, 0.63], [9.01, 9.48, 9.93], [12.84, 0.79, 0.6], [1.76, 10.92, 4.62], [12.92, 8.59, 5.22], [12.4, 5.47, 6.75], [6.27, 11.85, 2.26], [6.81, 0.94, 7.24], [1.78, 12.81, 9.94]], "Ge": [[5.23, 11.32, 5.61], [7.3, 7.91, 2.86], [9.48, 10.86, 2.14], [3.7, 11.64, 8.94], [0.97, 9.69, 9.02]], "Se": [[12.3, 3.47, 9.96], [12.22, 1.26, 2.87], [5.82, 7.11, 4.56], [0.77, 5.2, 11.53], [7.17, 4.96, 1.34], [3.83, 2.03, 4.96], [9.68, 9.3, 0.4], [4.51, 13.09, 1.17], [6.33, 1.31, 9.59], [3.93, 10.0, 4.12], [0.97, 10.81, 11.12], [11.58, 13.03, 14.24], [12.87, 3.47, 2.47], [10.49, 10.86, 7.58], [6.26, 6.38, 8.03], [11.35, 5.69, 12.72], [11.18, 2.16, 13.73], [11.63, 13.75, 5.89], [13.21, 14.15, 11.41], [1.07, 8.64, 4.97], [13.64, 8.11, 12.64], [4.19, 11.49, 13.73], [2.66, 8.01, 13.99], [9.49, 11.35, 11.37], [12.93, 6.25, 4.55], [5.16, 2.26, 1.54], [14.15, 7.57, 8.79], [9.07, 2.97, 11.25], [6.5, 10.03, 7.18], [10.1, 6.18, 6.76], [7.83, 3.06, 6.47], [7.99, 8.29, 11.82], [0.54, 2.96, 12.29], [7.37, 1.49, 1.01], [6.31, 13.03, 4.34], [8.34, 9.75, 3.94], [11.6, 11.37, 3.06], [12.21, 14.07, 8.14], [9.78, 5.04, 8.78], [5.89, 3.24, 12.41], [9.16, 4.88, 12.7], [11.14, 8.26, 9.78], [0.66, 0.21, 5.6], [5.85, 8.51, 1.07], [0.9, 11.32, 2.38], [8.62, 13.83, 8.06], [11.83, 3.18, 6.19], [3.64, 3.64, 9.84], [8.87, 6.19, 2.37], [8.02, 1.98, 3.29], [8.35, 12.81, 1.39], [3.1, 2.02, 7.19], [3.04, 14.15, 11.41], [5.65, 11.64, 10.3], [5.88, 4.42, 6.84], [3.22, 9.4, 8.31], [5.03, 6.47, 11.73], [13.56, 10.06, 13.99], [1.34, 5.23, 1.53], [0.81, 2.29, 6.73], [3.03, 6.45, 2.67], [14.16, 11.14, 7.46], [4.06, 12.88, 6.95], [1.81, 6.39, 8.07], [3.37, 8.12, 11.68], [1.77, 1.54, 2.08]]}}, "density": {"method": "The volume that VASP's r²SCAN+rVV10 gave after the learned potential's quench.", "known_error": "It was about 4% under the measured density in 32 chalcogenide glasses and films.", "g_per_cm3": 4.31}, "thermal_conductivity": {"method": "Calculated by the harmonic theory of Allen and Feldman, in r²SCAN+rVV10 without spin, by our plane-wave PAW DFT code. That relaxed the cell's atoms again at its volume, to 0.003 eV/Å, and found its force constants by perturbation theory, at 300 eV and Γ. They were interpolated to 4×4×4 wavevectors, with the long-ranged forces of the Born charges. A mode's diffusivity sums its couplings to the others by the heat flux, and we gave that sum's delta function a Gaussian's standard deviation of 0.39 meV, which is four spacings of the lower half of the modes. The modes have Bose–Einstein statistics, and the structure is frozen at every temperature. Anharmonicity, the long free paths of sound waves, any electrons' heat and a film's interfaces are left out.", "known_error": "It usually reads low, and it failed its check on changes. For about 35 chalcogenide glasses and films at room temperature, it gave a median of about 0.75 of the measured value, and 0.6 to 1.15 for eight in ten. Most bulk selenides read about 0.7, as did Ge₂Sb₂Te₅, the best-measured film, while one laboratory's films and two Te-rich glasses mostly read high. It followed the changes among bulk Ge–Ga–Se glasses, but among like tellurides it did worse than assuming none. Other temperatures are unchecked, and many such glasses soften or crystallise below 600 K.", "at_300_k_w_per_m_k": 0.129, "along_x_y_and_z_at_300_k_w_per_m_k": [0.138, 0.118, 0.133], "by_temperature_w_per_m_k": {"100 K": 0.116, "150 K": 0.123, "200 K": 0.127, "250 K": 0.128, "300 K": 0.129, "400 K": 0.13, "500 K": 0.131, "600 K": 0.131}}, "dielectric_response": {"method": "Perturbation theory in r²SCAN+rVV10 by our DFT code, on one shifted k-point, with the ions' part from the harmonic modes at Γ. One soft mode can dominate that part in a cell.", "known_error": "These weren't checked against measurements, and defect levels in a quenched cell's gap can inflate them. In 99 chalcogenide cells the electronic constant was a median 6% above that of a method in VASP, and the static one 9%.", "electronic_dielectric_constant": 7.31, "static_dielectric_constant": 9.32, "mean_born_charges_e": {"As": 1.56, "Ge": 2.53, "Se": -0.81}}, "run_times": ["r²SCAN+rVV10 relaxation, perturbation theory with a field and Allen–Feldman sums in our DFT code (97 atoms): 1,028 s on 16 vCPUs (AMD EPYC)."]}